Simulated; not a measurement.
{"formula": "RbTiNbO5", "space_group": "Pnma", "property": "Bader charges", "method": {"name": "r²SCAN, with Bader's analysis of the density", "program": "our DFT code", "known_error": "In our tests on over 100 crystals, our DFT code's and VASP's mean charges of an element differed by 0.01 e in the median, and by about 0.3 e at most, in perchlorates, where our DFT code's match a calculation with all the electrons."}, "notes": ["Sites are numbered by element in the order of the structure's list, and are given only where an element's atoms differ by 0.05 e or more.", "A Bader charge is not an oxidation state: in a salt it's usually smaller, and in an alloy it also counts how the atoms share the space.", "Our own script averages the atoms' charges, and gives any maximum of the density on a bond between two like atoms of a non-metal or metalloid to those atoms.", "The remaining notes are on the crystal's structure and ground state.", "In a wide-gap oxide of Ti, V, Nb, Ta, Mo or W, the gap in r²SCAN is typically 0 to 15% below the measured edge of absorption, by our tests."], "structure": {"cell": {"a": 6.454, "b": 3.807, "c": 19.049}, "sites": [["Rb", "4c", 0.2149, 0.25, 0.1938], ["Ti", "4c", 0.1804, 0.25, 0.5328], ["Nb", "4c", 0.2269, 0.25, 0.894], ["O", "4c", 0.0315, 0.25, 0.6163], ["O", "4c", 0.1587, 0.25, 0.8035], ["O", "4c", 0.2641, 0.25, 0.4234], ["O", "4c", 0.3556, 0.25, 0.0099], ["O", "4c", 0.4324, 0.25, 0.5706]], "relaxed_in": "r²SCAN", "starting_structure": "a calculated one from the Materials Project"}, "values": {"mean_charges_e": {"Rb": 0.88, "Ti": 2.32, "Nb": 2.83, "O": -1.21}, "charges_of_unlike_sites_e": {"O1": -1.2, "O2": -1.14, "O3": -1.25, "O4": -1.29, "O5": -1.16}, "mean_basin_volumes_Å3": {"Rb": 25.5, "Ti": 7.1, "Nb": 9.4, "O": 15.0}}, "ground_state": {"method": "r²SCAN", "program": "our DFT code", "energy_above_hull_meV_per_atom": 0, "magnetic_order": "none"}, "run_times": {"this_property": ["Our DFT code, r²SCAN single point with Bader charges (32 atoms, 100 k-points): 29 s on 16 vCPUs (Intel Xeon)."]}}